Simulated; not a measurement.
{"formula": "MgCdTe2", "space_group": "P3m1", "property": "point defect", "of": {"defect": "Li on Mg's site"}, "method": {"name": "HSE06 supercell at one k-point, with the atoms held where r²SCAN+rVV10 left them after a search in PBEsol, and corrected for its size", "program": "VASP 6.6.1, with our DFT code for the band gap and the permittivities, and pydefect 0.10.1 for the correction", "known_error": "Only two deep acceptors' levels were checked, which were 0.06 and 0.13 eV deeper than measured."}, "notes": ["Charges from +1 to −1 were calculated, in a supercell of 48 atoms whose images lie 11.8 Å apart. There, at one mean-value k-point, away from Γ, VASP relaxed ten defect structures with PBEsol, and then, with r²SCAN+rVV10, the best at each charge that the defect held. A relaxation stops, often at its first step in the second functional, once it is predicted to gain under 4 meV more in the first or 8 meV in the second, and that gain is counted. One that runs out of steps may have up to 50 meV left. The size correction (after Kumagai and Oba) uses a static permittivity of 8.5 to 8.7 by axis.", "Only the nearest neighbours are listed, so longer bonds may be left out.", "A shallow level's depth isn't the hybrid's own, since the model takes its mass and permittivity from the study in r²SCAN.", "The remaining notes are on the crystal's structure and ground state.", "The gap in r²SCAN+rVV10 is typically 20 to 30% too narrow, by our tests.", "With spin–orbit coupling a gap in r²SCAN+rVV10 is usually too narrow, so it needn't be nearer the real one than the gap without."], "caution": "Some of these results are doubtful; see the notes after them.", "values": {"host_band_gap_eV": 2.22, "stable_charges": [0, -1], "transition_levels": [{"charges": "0/-1", "above_valence_band_eV": 0.15, "below_conduction_band_eV": 2.07, "kind": "shallow acceptor"}]}, "structure": {"cell": {"a": 4.584, "c": 7.483}, "sites": [["Mg", "1a", 0, 0, 0], ["Cd", "1b", "1/3", "2/3", 0.4951], ["Te", "1a", 0, 0, 0.6266], ["Te", "1b", "1/3", "2/3", 0.1175]], "relaxed_in": "r²SCAN+rVV10", "starting_structure": "a calculated one from the Alexandria database"}, "ground_state": {"method": "r²SCAN+rVV10", "program": "our DFT code", "energy_above_hull_meV_per_atom": 4, "magnetic_order": "none"}, "notes_on_the_results": {"notes": ["VASP then ran HSE06 on four of the defect's structures and on the perfect cell, with the atoms held. Those are the states that were stable in r²SCAN or might become so, and the hybrid hasn't tested any other charge. The valence-band top is the perfect cell's highest level, moved by r²SCAN's step from its k-point to the true top, and the gap of 2.2 eV is HSE06's by our DFT code. These values leave out spin–orbit coupling, which narrows the ground state's gap by 0.25 eV.", "As the Fermi level rises through the gap, the defect's charge goes from 0 to −1. (0/−1) is shallow: no deeper state of its hole was found, and a hydrogen-like model with a calculated band mass of 0.8 free-electron masses binds it by roughly 0.15 eV. No positive state was found to be stable in the gap (though +1 misses by only 0.11 eV).", "Counting from the valence-band top, the study from r²SCAN+rVV10's energies, in the same gap, has (0/−1) shallow, about 0.15 eV from the valence-band top by a hydrogen-like model.", "At a charge of −1, it has 4 Te at 2.73 Å, where Mg had 4 Te at 2.79 Å.", "Another form of this crystal is 1 meV per atom lower, so this one may be unstable to a distortion that this supercell can't hold."]}, "run_times": {"this_property": ["Our DFT code, r²SCAN single point, 2 runs (4 atoms): 5 s (75 k-points) and 7 s (320 k-points) on 4 vCPUs (AMD EPYC).", "Our DFT code, r²SCAN single point with band energies, 3 runs (4 atoms): from 5 s (75 k-points, bands at 7 k-points) to 9 s (75 k-points, bands at 68 k-points) on 4 vCPUs (AMD EPYC), summing to 22 s.", "Our DFT code, HSE06 single point with band energies (4 atoms, 75 k-points, bands at 1 k-point): 17 s on 16 vCPUs (AMD EPYC).", "Our DFT code, r²SCAN DFPT Γ-point phonons, permittivity and Born charges with their ground state (4 atoms, 144 k-points, further k-points of its own for the field's response): 69 s on 4 vCPUs (AMD EPYC).", "pydefect, finite-size charge corrections, 14 runs: 2 to 3 s each on 4 vCPUs, summing to 29 s.", "Its runs, timed or not, include those on the perfect crystal, and the semilocal search for the defect's structures."]}}